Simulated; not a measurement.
{"formula": "LaAgOS", "space_group": "P4bm", "property": "elastic stiffness", "method": {"name": "r²SCAN, from the stresses under strains of about 1% with the atoms relaxed, at 0 K", "program": "dft", "known_error": "In our tests of r²SCAN on semiconductors and insulators without moments, the bulk modulus was typically 6% from the measured one (167 crystals), and the shear modulus 4%, mostly too high (57)."}, "notes": ["The constants are the independent ones, in Voigt's notation, with x along a and y in the plane of a and b.", "The first three moduli are a polycrystal's, as Hill's means of Reuss's and Voigt's bounds, and they give the sound speeds and the Debye temperature. The hydrostatic bulk modulus is a single crystal's, in the limit of zero pressure. The minimum conductivity is Cahill's estimate of what vibrations alone would carry in the same solid fully disordered, at high temperature, and isn't the crystal's.", "An elastically stable crystal can still have unstable vibrations.", "The remaining notes are on the crystal's structure and ground state.", "r²SCAN puts Cu's and Ag's filled d levels too high, so such a compound's gap is typically 0.6 to 1.1 eV too narrow, and can close."], "caution": "Some of these results are doubtful; see the notes after them.", "values": {"bulk_modulus_GPa": 75.8, "shear_modulus_GPa": 26.0, "young_modulus_GPa": 70.1, "poisson_ratio": 0.35, "elastically_stable": true, "elastic_constants_GPa": {"C11": 148, "C12": 56.2, "C13": 50.3, "C33": 92.6, "C44": 12.5, "C66": 51.5}, "density_g_per_cm3": 6.44, "hydrostatic_bulk_modulus_GPa": 73.6, "bulk_modulus_bounds_GPa": [73.6, 78.0], "shear_modulus_bounds_GPa": [21.3, 30.8], "universal_anisotropy_index": 2.3, "bulk_over_shear_modulus": 2.91, "young_moduli_along_x_y_z_GPa": [114, 114, 67.8], "linear_compressibilities_along_x_y_z_per_TPa": [3.05, 3.05, 7.48], "longitudinal_sound_speed_km_per_s": 4.14, "transverse_sound_speed_km_per_s": 2.01, "mean_sound_speed_km_per_s": 2.26, "debye_temperature_K": 252, "minimum_lattice_thermal_conductivity_W_per_m_K": 0.64}, "measured": ["Measured on LaOAgS (P4/nmm): density 6.3 g/cm³ (directly measured, not from X-ray cell, measured density)."], "structure": {"cell": {"a": 5.73, "c": 9.263}, "sites": [["Ag", "4c", 0.1933, 0.6933, 0], ["La", "2a", 0, 0, 0.3728], ["La", "2b", 0.5, 0, 0.6405], ["O", "4c", 0.2496, 0.7496, 0.5097], ["S", "2a", 0, 0, 0.8203], ["S", "2b", 0.5, 0, 0.2116]], "relaxed_in": "r²SCAN", "starting_structure": "a calculated one from the Open Quantum Materials Database"}, "ground_state": {"method": "r²SCAN", "program": "dft", "energy_above_hull_meV_per_atom": 0, "magnetic_order": "none"}, "notes_on_the_results": {"notes": ["The crystal is so anisotropic that its polycrystal's shear modulus, and what follows from that, is only a rough guide.", "The remaining notes are on the crystal's structure and ground state.", "The crystal's relaxation began in space group Pba2 with 16 atoms in the primitive cell, and ended within 0.03 Å of the higher symmetry of space group P4bm."]}, "run_times": {"this_property": ["r²SCAN relaxation in a fixed cell for the elastic constants, 7 runs (16 atoms, 72 k-points): from 11 s (1 step) to 34 s (6 steps) on 16 vCPUs (AMD EPYC), summing to 3.2 min."]}}